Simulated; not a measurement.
{"material": "P2₁3 CoSi(110) on Pm-3m FeNi₃(110)", "family": "joints between two conductors", "design": {"substrate": "FeNi3", "film": "CoSi", "fit": 1}, "method": "One abrupt interface between two stoichiometric slabs in vacuum, at 0 K, with the film strained to the substrate. Indices are on the axes of each space group's standard setting. Each crystal was relaxed beforehand in r²SCAN+rVV10 in VASP. The learned potential PET-MAD ranked its faces and endings, and with D3 chose the arrangement, and but for magnetic metals and some other magnets set the film's thinning and inner displacements and each slab's far face, which DFT holds as they are. r²SCAN+rVV10 in our DFT code (PAW, 480 eV, dipole correction) relaxed up to 6 Å on each side of the interface, and the same atoms of each slab alone, for up to three pairs of endings. The values are those of the pair with the highest work of separation less the cost of its two cuts, which is the potential's less what the bare slabs gain in DFT.", "check_against_measurements": {"summary": "The works were compared with published values for 30 pairs. The 6 pairs of solid elements, whose values rest on estimated surface energies, were 0.27 J/m² off (root mean square), but the 24 of a metal on a carbide, nitride or boride, mostly measured as liquid drops and then raised by 28% (the median by which the solid metals' calculated surface energies exceed their liquids' measured surface tensions), were 1.3 J/m² too high on average, and their differences hardly beat predicting none (1.15 against 1.26 J/m²). The work functions of 41 faces, nearly all of elements, were 0.31 eV off, and 0.11 eV too low on average. Works between other compounds, and the distance, are unchecked. About a fifth of the library was added after this comparison: most of its magnets, ordered alloys and semimetals, every crystal of over 24 atoms, and those with Pr, Nd or a noble gas.", "properties": {"work of separation": {"bar": "missed, with an error in a change of 1.18 J/m², against a bar of 0.45 and 1.44 for predicting no change", "least_change_taken_as_resolved": "1.45 J/m²"}, "contact potential": {"bar": "missed, with an error in a change of 0.41 eV, against a bar of 0.30 and 0.82 for predicting no change", "least_change_taken_as_resolved": "0.45 eV"}}}, "warnings": ["Nothing tests how far the two crystals would react in time, or whether this interface could be grown. Other faces, endings or oxygen contents can give very different values."], "caution": "Some of these results are doubtful; see the notes after them.", "substrate": {"formula": "FeNi3", "space_group": "Pm-3m", "lattice_lengths_A": [3.505, 3.505, 3.505], "face": "(110)", "cells_in_the_ending": 1, "outer_planes_before_relaxing": "FeNi, Ni₂ at 1.2 Å, FeNi at 2.5 Å", "on_the_relaxed_bare_face": "each element's outermost atom lies at a depth of 0.0 Å for Fe and 0.0 Å for Ni", "bare_work_function_eV": 4.14}, "film": {"formula": "CoSi", "space_group": "P2_13", "lattice_lengths_A": [4.376, 4.376, 4.376], "face": "(110)", "cells_in_the_ending": 1, "outer_planes_before_relaxing": "Si, CoSi at 0.6 Å, Co₂ at 1.4 Å, CoSi at 2.1 Å", "on_the_relaxed_bare_face": "each element's outermost atom lies at a depth of 0.0 Å for Si and 0.6 Å for Co", "note": "The lattice lengths are the unstrained crystal's, and the bare levels the strained film's.", "bare_work_function_eV": 5.04}, "fit": "2 cells of CoSi(110) on 3 of FeNi₃(110), with [1-10] along [1-11], in 52.1 Å² and 124 atoms; the film is strained by −1.9% and −1.9% in the plane and +1.7% along its normal", "values": {"work_of_separation_J_per_m2": 4.45, "shortest_distance_across_A": 2.21, "contact_potential_eV": 0.9}, "standard_errors": {}, "definitions": {"work_of_separation_J_per_m2": "The energy to part the interface into two relaxed slabs, with the film still strained.", "shortest_distance_across_A": "The shortest distance between an atom of the substrate and one of the film.", "contact_potential_eV": "The film's work function less the substrate's, on the bare faces that join."}, "search": ["the learned potential PET-MAD, with D3's dispersion, relaxed 32 placings of 2 pairs of endings, and has a work of separation of 5.55 J/m² for this one", "FeNi₃ ends, before relaxing and in one cell of its face, in FeNi, Ni₂ at 1.2 Å, FeNi at 2.5 Å", "CoSi ends, before relaxing and in one cell of its face, in Si, CoSi at 0.6 Å, Co₂ at 1.4 Å, CoSi at 2.1 Å", "CoSi is chiral, and the search may have laid it in either hand", "the potential has no spin, and was given Cr in place of Fe", "in the search, ferromagnetic FeNi₃ kept its bulk's structure throughout"], "other_endings": ["1 more pair of endings gave no result in DFT"], "bonding": "shortest distance across 2.21 Å (Si–Ni, the film's atom first); contacts within 1.17 times their covalent radii and 0.7 Å of both atoms' shortest: Si–Ni 23.0 per nm² at 2.21–2.57 Å, Si–Fe 15.4 per nm² at 2.33–2.63 Å, Co–Fe 13.4 per nm² at 2.35–2.97 Å, Co–Ni 17.3 per nm² at 2.41–2.89 Å", "structure": {"cell_A": [[3.505, 4.956, 0.0], [-7.009, 4.956, 0.0], [0.0, 0.0, 38.4]], "symbols": "Ni Ni Fe Ni Ni Ni Fe Ni Ni Ni Fe Ni Ni Ni Fe Ni Ni Ni Fe Ni Ni Ni Fe Ni Ni Ni Fe Ni Ni Ni Fe Ni Ni Ni Fe Ni Ni Ni Fe Ni Ni Ni Fe Ni Ni Ni Fe Ni Ni Ni Fe Ni Ni Ni Fe Ni Ni Ni Fe Ni Si Co Si Co Co Co Si Si Si Co Si Co Co Co Si Si Si Co Si Co Co Co Si Si Si Co Si Co Co Co Si Si Si Co Si Co Co Co Si Si Si Co Si Co Co Co Si Si Si Co Si Co Co Co Si Si Si Co Si Co Co Co Si Si", "substrate_atoms": 60, "positions_from_the_learned_potential_A": [[-5.26, 3.72, 7.13], [-1.75, 6.2, 7.13], [-3.5, 4.96, 8.37], [-3.5, 7.43, 8.37], [-1.75, 6.2, 9.61], [-5.26, 3.72, 9.61], [-3.5, 7.43, 10.85], [-3.5, 4.96, 10.85], [-1.75, 8.67, 12.09], [-1.75, 6.2, 12.09], [-3.5, 4.96, 13.33], [-3.5, 7.43, 13.33], [-1.75, 6.2, 14.57], [-5.26, 3.72, 14.57], [-3.5, 7.43, 15.81], [-3.5, 4.96, 15.81], [-5.26, 3.72, 17.04], [-1.75, 6.2, 17.04], [-3.5, 4.96, 18.28], [-3.5, 7.43, 18.28], [1.75, 3.72, 7.13], [-5.26, 6.2, 7.13], [0.0, 0.0, 8.37], [-0.0, 2.48, 8.37], [-5.26, 6.2, 9.61], [1.75, 3.72, 9.61], [0.0, 2.48, 10.85], [0.0, 0.0, 10.85], [1.75, 3.72, 12.09], [-5.26, 6.2, 12.09], [0.0, 0.0, 13.33], [0.0, 2.48, 13.33], [-5.26, 6.2, 14.57], [1.75, 3.72, 14.57], [-0.0, 2.48, 15.81], [0.0, 0.0, 15.81], [1.75, 3.72, 17.04], [-5.26, 6.2, 17.04], [0.0, 0.0, 18.28], [-0.0, 2.48, 18.28], [-1.75, 3.72, 7.13], [-1.75, 1.24, 7.13], [-0.0, 4.96, 8.37], [0.0, 7.43, 8.37], [-1.75, 1.24, 9.61], [-1.75, 3.72, 9.61], [-0.0, 7.43, 10.85], [-0.0, 4.96, 10.85], [-1.75, 3.72, 12.09], [-1.75, 1.24, 12.09], [-0.0, 4.96, 13.33], [-0.0, 7.43, 13.33], [-1.75, 1.24, 14.57], [-1.75, 3.72, 14.57], [0.0, 7.43, 15.81], [-0.0, 4.96, 15.81], [-1.75, 3.72, 17.04], [-1.75, 1.24, 17.04], [-0.0, 4.96, 18.28], [0.0, 7.43, 18.28], [-3.14, 9.33, 31.27], [-1.71, 7.66, 30.68], [-3.8, 6.87, 30.73], [1.22, 2.75, 30.04], [-4.99, 5.17, 29.85], [-3.58, 8.71, 29.11], [-0.06, 1.06, 29.32], [-2.16, 6.93, 28.58], [-4.8, 6.9, 28.22], [-3.45, 5.17, 27.61], [-5.55, 4.44, 27.64], [2.92, 5.18, 26.96], [-3.22, 7.66, 26.71], [-5.34, 6.22, 26.06], [1.67, 3.51, 26.06], [-3.92, 4.44, 25.49], [-3.05, 9.4, 25.09], [-1.69, 7.66, 24.5], [-3.81, 6.92, 24.5], [1.16, 2.7, 23.84], [-4.98, 5.19, 23.6], [-3.6, 8.71, 22.98], [-0.1, 1.05, 22.91], [-2.16, 6.88, 22.37], [-4.86, 6.91, 21.89], [-3.43, 5.19, 21.26], [-5.56, 4.49, 21.47], [2.89, 5.18, 20.76], [-3.21, 7.69, 20.63], [-5.32, 6.11, 19.68], [1.72, 3.49, 19.54], [-5.22, 3.75, 19.23], [0.36, 6.86, 31.27], [1.79, 5.18, 30.68], [-0.29, 4.39, 30.73], [-2.28, 5.23, 30.04], [-1.49, 2.69, 29.85], [-0.07, 6.23, 29.11], [-3.57, 3.54, 29.32], [1.34, 4.45, 28.58], [-1.3, 4.42, 28.22], [0.06, 2.7, 27.61], [-2.04, 1.96, 27.64], [-0.58, 7.66, 26.96], [0.28, 5.18, 26.71], [-1.83, 3.74, 26.06], [-1.83, 5.99, 26.06], [-0.42, 1.96, 25.49], [0.46, 6.92, 25.09], [1.81, 5.18, 24.5], [-0.3, 4.44, 24.51], [-2.35, 5.18, 23.84], [-1.47, 2.72, 23.61], [-0.09, 6.21, 22.98], [-3.6, 3.53, 22.92], [1.33, 4.41, 22.34], [-1.33, 4.44, 21.91], [0.08, 2.73, 21.29], [-2.05, 2.0, 21.49], [-0.59, 7.64, 20.82], [0.27, 5.19, 20.52], [-1.78, 3.77, 19.7], [-1.84, 6.13, 19.56], [-1.71, 1.48, 19.24]], "relaxed_positions_A": [[-5.26, 3.72, 7.13], [-1.75, 6.2, 7.13], [-3.5, 4.96, 8.37], [-3.5, 7.43, 8.37], [-1.75, 6.2, 9.61], [-5.26, 3.72, 9.61], [-3.5, 7.43, 10.85], [-3.5, 4.96, 10.85], [-1.75, 8.67, 12.09], [-1.75, 6.2, 12.09], [-3.5, 4.95, 13.33], [-3.51, 7.43, 13.32], [-1.76, 6.19, 14.56], [-5.26, 3.71, 14.54], [-3.52, 7.42, 15.8], [-3.5, 4.95, 15.81], [-5.26, 3.73, 16.96], [-1.76, 6.16, 17.05], [-3.47, 4.98, 18.32], [-3.52, 7.42, 18.25], [1.75, 3.72, 7.13], [-5.26, 6.2, 7.13], [0.0, 0.0, 8.37], [0.0, 2.48, 8.37], [-5.26, 6.2, 9.61], [1.75, 3.72, 9.61], [0.0, 2.48, 10.85], [0.0, 0.0, 10.85], [1.75, 3.72, 12.09], [-5.26, 6.2, 12.09], [-0.0, -0.0, 13.32], [0.0, 2.48, 13.33], [-5.26, 6.19, 14.57], [1.75, 3.71, 14.56], [0.01, 2.48, 15.82], [-0.0, -0.0, 15.79], [1.76, 3.73, 17.05], [-5.27, 6.18, 17.06], [-0.02, 0.02, 18.28], [0.07, 2.51, 18.34], [-1.75, 3.72, 7.13], [-1.75, 1.24, 7.13], [0.0, 4.96, 8.37], [0.0, 7.43, 8.37], [-1.75, 1.24, 9.61], [-1.75, 3.72, 9.61], [0.0, 7.43, 10.85], [0.0, 4.96, 10.85], [-1.75, 3.72, 12.09], [-1.75, 1.24, 12.09], [-0.0, 4.95, 13.32], [-0.0, 7.43, 13.32], [-1.76, 1.24, 14.55], [-1.76, 3.71, 14.57], [-0.01, 7.42, 15.8], [-0.01, 4.94, 15.78], [-1.77, 3.7, 17.07], [-1.75, 1.21, 16.98], [-0.04, 4.91, 18.23], [-0.04, 7.4, 18.31], [-3.14, 9.34, 31.31], [-1.71, 7.67, 30.73], [-3.8, 6.88, 30.78], [1.22, 2.76, 30.08], [-4.99, 5.18, 29.9], [-3.57, 8.72, 29.16], [-0.06, 1.07, 29.37], [-2.16, 6.93, 28.63], [-4.8, 6.9, 28.27], [-3.44, 5.18, 27.65], [-5.55, 4.45, 27.69], [2.93, 5.19, 27.01], [-3.22, 7.66, 26.75], [-5.33, 6.23, 26.11], [1.67, 3.52, 26.1], [-3.92, 4.45, 25.53], [-3.04, 9.4, 25.14], [-1.69, 7.67, 24.53], [-3.81, 6.92, 24.53], [1.16, 2.71, 23.87], [-4.98, 5.2, 23.62], [-3.6, 8.71, 22.98], [-0.09, 1.06, 22.94], [-2.17, 6.89, 22.39], [-4.86, 6.92, 21.92], [-3.42, 5.21, 21.28], [-5.55, 4.48, 21.49], [2.9, 5.19, 20.77], [-3.22, 7.7, 20.63], [-5.31, 6.08, 19.7], [1.73, 3.52, 19.59], [-5.22, 3.73, 19.2], [0.36, 6.87, 31.31], [1.79, 5.19, 30.73], [-0.29, 4.4, 30.78], [-2.28, 5.24, 30.08], [-1.49, 2.7, 29.9], [-0.07, 6.24, 29.16], [-3.56, 3.55, 29.37], [1.35, 4.46, 28.63], [-1.3, 4.43, 28.27], [0.06, 2.71, 27.65], [-2.04, 1.97, 27.69], [-0.58, 7.67, 27.01], [0.28, 5.19, 26.75], [-1.83, 3.75, 26.11], [-1.83, 5.99, 26.1], [-0.41, 1.97, 25.53], [0.46, 6.93, 25.14], [1.82, 5.18, 24.53], [-0.3, 4.44, 24.54], [-2.34, 5.19, 23.88], [-1.47, 2.71, 23.63], [-0.08, 6.21, 22.99], [-3.6, 3.54, 22.95], [1.33, 4.41, 22.37], [-1.33, 4.45, 21.93], [0.07, 2.72, 21.22], [-2.05, 2.01, 21.52], [-0.58, 7.66, 20.84], [0.31, 5.21, 20.53], [-1.77, 3.81, 19.7], [-1.82, 6.14, 19.62], [-1.7, 1.51, 19.22]], "largest_force_eV_per_A": 0.077}, "notes_on_the_results": {"warnings": ["The joined cell has rearranged, moving an atom of Si in CoSi by 1.5 Å, and another search could end elsewhere."]}, "run_times": ["structure search with the learned potential PET-MAD and D3 (124 atoms): 258 s on 16 vCPUs (AMD EPYC).", "r²SCAN+rVV10 relaxation of a slab in our DFT code, 4 runs (60 to 124 atoms): 56 to 1,208 s each on 16 vCPUs (AMD EPYC).", "r²SCAN+rVV10 single point of a slab in our DFT code (124 atoms): 628 s on 60 vCPUs (Intel Xeon).", "r²SCAN+rVV10 single point of a slab in our DFT code, 3 runs (60 to 64 atoms): 61 to 342 s each on 16 vCPUs (AMD EPYC, Intel Xeon).", "r²SCAN+rVV10 relaxation of a slab in our DFT code, with no result: 9,289 s on 16 vCPUs (AMD EPYC)."]}